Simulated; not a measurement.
{"film": "amorphous In–Ga–Zn oxide (In:Ga:Zn = 4:2:3)", "defect": "one added F", "series": "Added F atoms in amorphous In–Ga–Zn oxide (In:Ga:Zn = 4:2:3), from site to site", "method": "Plane-wave PAW DFT in our DFT code, at the one k-point (¼, ¼, ¼) and at the film's own fixed lattice. r²SCAN found the structures, with the middle of a smooth cutoff at 330 eV in the searches and then at 540 eV. HSE06, DD-PBE0 and HISS are single points at those structures, at 510 eV. DD-PBE0 has 1/ε∞ = 0.267 of exact exchange, by the film's calculated ε∞, and HISS is a double range-separated hybrid. An even number of electrons was relaxed without spin, and then tested for a lower magnetic state in r²SCAN, but not in the hybrids. \"HSE06, relaxed\" is no single point, but has each structure converged again in HSE06. At each charge DFT relaxed starting structures about the site. Where a first round of those gave a form of the wanted sort, with an even number of electrons, a learned potential proposed more. The lowest form of that sort was taken, which needn't be the lowest in the cell. Where hops were searched, it then settled, step by step, into any lower minimum that it reaches with its charge kept, either over less than 0.2 eV or, if that minimum is no hop away, by a way no higher than its lowest hop. The film wasn't annealed about it. Only the ion F⁻ was searched, between the film's atoms or in the place of an O that it pushes out. The first starts lay within about 3.5 Å of the chosen O, and were followed wherever they relaxed to. A formation energy has the Fermi level at the same method's conduction edge, counts F from ½F₂ at rest, and has Kumagai and Oba's correction for a charge's images. The edges are from a 2×2×2 mesh through Γ. Electrons that spread over more than a quarter of the atoms are the band's, and give no value. Atoms' charges and spins, lengths and harmonic wavenumbers are r²SCAN's, the last with all but the defect's own atoms held. A free energy adds the ideal gases, those atoms' modes and an O₂'s spin states, less the chosen O's three modes for each O of the film that those atoms include or replace, and no other change in the film's vibrations or edges. To see whether the glass itself had relaxed, each of r²SCAN's forms was undone and relaxed, which can miss a gain. A form one hop away wasn't, and may include one. It's the end of a hop that was recorded, and others may end lower. In, Ga and Zn count as bonded to O, F or N within 2.65, 2.35 and 2.5 Å, and to Cl within 0.35 more. Two anions are bonded within 2.1 Å, or 2.3 with Cl. A metal's count of O leaves out an added O₂. Its bond to O is broken or made if it passes that length by 0.15 Å on both sides. Coordinates are in Å from the middle of the defect's anions, or from the O that has most of a lone hole, as are a form's distances to the chosen site and to other forms. The film's change leaves out any atom that is added or taken out, with its bonds.", "film's_making": "The film is modelled by 6 cubic, periodic and stoichiometric cells of 168 atoms, with no surface and no hydrogen of their own. A learned potential cooled each from a melt, at 10 K/ps from 1,900 to 700 K, at no pressure. 2 more of this film's cells were dropped for beginning to crystallise. r²SCAN relaxed the cells to zero pressure, though a cube keeps a shear stress of about 1 GPa, and aged them: it put a vacancy (neutral, and +2) or a proton at each O, or a hydride beside each metal atom, relaxed, undid that and relaxed again, and kept any form that was over 0.04 eV lower with no O–O or metal–metal bond. A wider search can still find lower ones. A sputtered or ALD film isn't made so, and its structure may differ.", "known_errors": "At 30 sites of ten such defects in three compositions, r²SCAN's search was repeated with up to twice the starts and other random shakes. Of their 55 forms, 51 kept their energy within 0.05 eV. The other four differed by 0.3 to 0.5 eV (20 to 35% of r²SCAN's mean gap), two each way, so a search can miss a lower form. In cells four times as large, relaxed again in r²SCAN at the lower cutoff and with no new search, 55 formation energies moved by 0.13 eV, and 39 levels by 0.12 (root mean squares; both about 9% of that gap). Those of charged added O, of two holes and of two trapped electrons moved by up to 0.5. At the same structures, 16 r²SCAN levels differed in VASP by 0.04 eV, and 47 formation energies by 0.08 (root mean squares; 3 and 6% of that gap).", "lab_check": "No energy or level of this defect in an amorphous film was compared with a measurement, so those and their trends with composition are unchecked. In crystals, the enthalpies of making ZnF₂ and GaF₃ from their metals' oxides and F₂, with O₂ given off, were compared with measured ones, at 298 K and with r²SCAN's harmonic modes. HSE06's were 2.5% off (0.05 eV for each F; a root mean square), within our bar of 0.2 eV, r²SCAN's and DD-PBE0's 3%, and HISS's 6%. HSE06's gap of amorphous InGaZnO₄ is 21% under measured ones, and DD-PBE0's and HISS's are 8 to 9% over.", "cell": {"atoms": "In32 Ga16 Zn24 O96", "side_Å": 12.91, "film's_density_g/cm³": 6.04}, "site": "cell 5, site 72, an O that was chosen at random, apart from its cell's others", "cell's_gap_eV": {"r²SCAN": 1.12, "HSE06": 2.2, "DD-PBE0": 3.06, "HISS": 3.15, "HSE06, relaxed": 2.27}, "calculated_static_permittivity_in_the_correction": 13.1, "charges": [{"charge": "−1", "starting_structures": "45", "it_is": "a fluoride ion", "its_anions": [{"atom": "F", "its_metals_(and_how_many_O_each_has)": "Zn at 2.04 Å (4 O), In at 2.13 Å (5 O)", "Bader_charge_e": -0.8}], "from_the_chosen_site_Å": 2.69, "film's_change": {"furthest_move": "O by 0.33 Å", "bonds_made": "1 In–O"}, "atoms_within_3.5_Å_xyz": "F 0.00 0.00 0.00; Zn -1.93 -0.17 0.63; In 1.62 -1.37 0.17; O 1.91 0.19 1.78; O -2.37 0.52 -1.08; O 2.41 -0.15 -1.31; Zn 0.10 -0.83 -2.64; O 0.63 -2.33 -1.44; O -1.35 -0.20 2.54; In 1.76 1.89 -1.56; O 0.24 1.07 -2.83; O -1.87 -2.34 0.55; In 0.38 0.98 2.93; O -0.38 2.59 1.86; O 0.84 -2.49 2.04; Zn -1.12 -2.14 2.40; O 0.03 3.28 -0.93", "its_own_atoms'_wavenumbers_cm⁻¹": [426, 216, 198], "formation_energy_eV": {"r²SCAN": -2.98, "HSE06": -2.93, "DD-PBE0": -3.33, "HISS": -3.56, "HSE06, relaxed": -2.96}, "of_which_the_images'_correction_in_r²SCAN_eV": 0.12, "to_add_for_a_free_energy_eV": {"against": "1 bar of F₂", "100 °C": 0.32, "250 °C": 0.44}}], "note_on_the_runs": "A run of rough relaxations has up to four, with the time of all and the steps of the longest.", "run_times": ["rough r²SCAN relaxations of a search, in our DFT code, 13 runs (168 to 169 atoms): 80 to 2,245 s each on 4 vCPUs (AMD EPYC, Intel Xeon).", "relaxations with a learned potential, and not DFT (169 atoms): 5 s on one shared H100.", "r²SCAN relaxation and single point, in our DFT code, 2 runs (168 to 169 atoms): 261 to 722 s each on 8 vCPUs (AMD EPYC, Intel Xeon).", "single points in HSE06, DD-PBE0, HISS, with the search for lower states, in our DFT code (169 atoms): 54 s on one H100.", "HSE06 relaxation and single point, in our DFT code (169 atoms): 27 s on one H100.", "r²SCAN force constants by finite differences, in our DFT code, 2 runs (168 to 169 atoms): 240 to 242 s each on 8 vCPUs (AMD EPYC).", "the molecule F₂ in each method, with its modes, in our DFT code (2 atoms): 270 s on 8 vCPUs (AMD EPYC).", "rough r²SCAN relaxations of a search, in our DFT code (168 atoms): 48 s on 8 vCPUs (AMD EPYC).", "single points in HSE06, DD-PBE0, HISS, with the search for lower states, in our DFT code (168 atoms): 76 s on one H200.", "HSE06 relaxation and single point, in our DFT code (168 atoms): 23 s on one H200.", "single points in r²SCAN, HSE06, DD-PBE0, HISS, with the search for lower states, in our DFT code (168 atoms): 124 s on one H200.", "single points in HSE06, with the search for lower states, in our DFT code (168 atoms): 43 s on one H200."]}